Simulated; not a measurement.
{"formula": "PtS", "space_group": "P4_2/mmc", "property": "point defect", "of": {"defect": "P on S's site"}, "method": {"name": "r²SCAN supercell at one k-point, searched from several starting structures in PBEsol, corrected for its size, and set against HSE06's band edges", "program": "VASP 6.6.1, with our DFT code for the band edges and the permittivity, and pydefect 0.10.1 for the correction", "known_error": "Twenty-four acceptors' levels were 0.26 eV from measured ones on average, and mostly too deep; formation energies were 0.5 eV off for Schottky and Frenkel pairs, nearly all in halides, and a like calculation of neutral oxygen vacancies was 0.8 eV off."}, "notes": ["Charges from +1 to −1 were calculated, in a supercell of 48 atoms whose images lie 9.9 Å apart. There, at one k-point, VASP relaxed eight defect structures with PBEsol, and then, with r²SCAN, the best at each charge that the defect held. A relaxation stops, often at its first step in the second functional, once it is predicted to gain under 4 meV more in the first or 8 meV in the second, and that gain is counted. One that runs out of steps may have up to 50 meV left. The size correction (after Kumagai and Oba) uses a static permittivity of 12.3 to 16.5 by axis.", "Only the nearest neighbours are listed, so longer bonds may be left out."], "caution": "Some of these results are doubtful; see the notes after them.", "values": {"host_band_gap_eV": 1.66, "stable_charges": [-1], "further_charges_may_be_stable": true, "transition_levels": [], "formation_energy_with_fermi_level_at_valence_band_top_eV": {"-1": 1.42}, "formation_energy_with_fermi_level_in_mid_gap_eV": 0.59, "growth_for_these_energies": {"favours_the_defect": "most", "chemical_potentials_from_elements_at_0_K_eV": {"P": -1.1, "S": -0.91}, "in_equilibrium_with": ["solid Pt₅P₂ from the Materials Project", "solid PtP₂ from the Materials Project"]}}, "structure": {"cell": {"a": 3.495, "c": 6.112}, "sites": [["Pt", "2c", 0, 0.5, 0], ["S", "2e", 0, 0, 0.25]], "relaxed_in": "r²SCAN", "starting_structure": "a measured one from the Crystallography Open Database"}, "ground_state": {"method": "r²SCAN", "program": "our DFT code", "energy_above_hull_meV_per_atom": 0, "magnetic_order": "none"}, "notes_on_the_results": {"notes": ["Aligned by the mean electrostatic potential, HSE06's valence-band top lies 0.54 eV below r²SCAN's, and its conduction-band bottom 0.42 eV above r²SCAN's, whose gap is 0.70 eV with the supercell's settings. These values leave out spin–orbit coupling, which narrows the ground state's gap by 0.09 eV. Unless it is said below, a deep level stays put while those edges move, so its depth changes by that edge's shift.", "It isn't clear whether one of its orbitals shifts with a band edge from r²SCAN to HSE06, which leaves its donor level (between 1.25 and 1.66 eV below the conduction-band bottom) and its acceptor level (between 0.08 and 0.41 eV above the valence-band top) unsettled.", "At a charge of −1, it has 4 Pt at 2.30 Å, where S had 4 Pt at 2.32 Å. At a charge of +1, it has 4 Pt at 2.22 to 2.31 Å, where S had 4 Pt at 2.32 Å.", "At a charge of +1, but for the move of the valence-band top to HSE06's, holes are bound hardly more deeply than in the perfect crystal, if at all, and may lie on the host. So that charge isn't counted. Whether a charge more positive than −1 is stable isn't known, since that turns on an energy that this method can't give.", "These numbers aren't settled, and are only for information. With the Fermi level at the valence-band top, the formation energy came out at 0.60 eV at a charge of +1. Counted from the valence-band top, the runs put the level (+1/−1) at 0.41 eV.", "With the Fermi level less than 0.24 eV below the conduction-band bottom its energy is below zero, so it would form until it had pushed the Fermi level back.", "The remaining notes are on the crystal's structure and ground state.", "Learned potentials relaxed some other structures of this formula and put them higher, and DFT didn't calculate them, so one may still be lower.", "At its size, the gap in r²SCAN is typically 20 to 40% too narrow, by our tests, and can be under half the real one."]}, "run_times": {"this_property": ["Our DFT code, r²SCAN single point (4 atoms, 128 k-points): 1 s on 4 vCPUs (AMD EPYC).", "Our DFT code, HSE06 single point with band energies (4 atoms, 216 k-points, bands at 2 k-points): 30 s on 16 vCPUs (AMD EPYC).", "Our DFT code, r²SCAN single point with band energies (4 atoms, 405 k-points, bands at 4 k-points): 3 s on 4 vCPUs (AMD EPYC).", "Our DFT code, r²SCAN DFPT Γ-point phonons, permittivity and Born charges with their ground state (4 atoms, 486 k-points, 800-point k-mesh for the field's response in a reduced basis): 63 s on 16 vCPUs (AMD EPYC).", "pydefect, finite-size charge corrections, 7 runs: 2 s each on 4 vCPUs (Intel Xeon), summing to 14 s.", "Its runs, timed or not, include those on the perfect crystal, and any on an element, but not those behind its hull of competing phases."]}}